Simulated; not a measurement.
{"formula": "BaCdOS", "space_group": "P6_3mc", "property": "refractive index and optical absorption", "method": {"name": "r²SCAN by independent particles, moved to HSE06's gap, without excitons, local fields, phonons or spin–orbit coupling", "program": "dft", "known_error": "In our tests on 54 crystals with direct gaps over 1.2 eV, it missed the refractive index measured below the gap by 3% on average, while Abbe numbers were about a quarter too high, and absorption near the edge was often only half the measured."}, "notes": ["The onsets share the error of HSE06's gap. In our tests on 150 semiconductors to which it gave 1 to 4 eV, HSE06 missed the measured gap by 0.3 eV on average, and was up to about 1 eV too narrow in ionic ones.", "The remaining notes are on the crystal's structure and ground state.", "The gap of an oxide of Zn, Cd, In or tetravalent Sn in r²SCAN is often half the real one."], "values": {"refractive_index_at_long_wavelengths": 2.11, "electronic_permittivity": 4.44, "refractive_index_at_589_nm": 2.2, "refractive_index_at_589_nm_by_polarisation": {"across c": 2.25, "along c": 2.09}, "birefringence_at_long_wavelengths": 0.13, "birefringence_at_589_nm": 0.164, "abbe_number": 14, "onset_of_direct_absorption_at_1_per_μm_eV": 3.07, "onset_above_band_gap_eV": 0.04, "onset_of_direct_absorption_at_10_per_μm_eV": 3.74, "direct_absorption_at_589_nm_per_μm": 0, "efficiency_of_an_ideal_solar_cell_0.5_μm_thick_by_direct_absorption_percent": 3.8}, "structure": {"cell": {"a": 4.215, "c": 12.425}, "sites": [["Ba", "2b", "1/3", "2/3", 0], ["Cd", "2a", 0, 0, 0.2328], ["O", "2a", 0, 0, 0.0618], ["S", "2b", "1/3", "2/3", 0.3058]], "relaxed_in": "r²SCAN", "starting_structure": "a calculated one, made by putting other elements into a structure from the Materials Project or the Crystallography Open Database and relaxing it with the learned potential PET-OMat"}, "ground_state": {"method": "r²SCAN", "program": "dft", "energy_above_hull_meV_per_atom": 0, "magnetic_order": "none"}, "notes_on_the_results": {"notes": ["Every transition is moved up by 0.64 eV, which makes the least direct gap 3.03 eV, as in HSE06. That is also its band gap.", "The transition across r²SCAN's least direct gap, at Γ, is allowed: its Kane energy 2|p|²/m is 1.12 eV, as a mean over polarisations (0.00 across c and 3.4 along c). Another strong transition lies only 0.04 eV higher, and isn't counted.", "The polarisations' onsets lie close together: their spread, from where one reaches 1 per μm to where all do, is 0.01 eV.", "Up to 10 eV, the mean ε₂, smoothed by 0.1 eV, has peaks of 4.0 at 5.1 eV, 6.6 at 6.1 eV and 7.3 at 6.9 eV.", "Sunlight (AM1.5G) offers 1.7 mA/cm² above the band gap of 3.03 eV, of which a film 500 nm thick on a mirror, with no reflection at its front, absorbs 1.5. With only the radiative loss of a perfect absorber with that gap, a film's efficiency would be 3.8%."]}, "run_times": {"this_property": ["HSE06 single point with band energies (8 atoms, 72 k-points, bands at 1 k-point): 8 s on 16 vCPUs (AMD EPYC).", "r²SCAN single point with independent-particle optics (8 atoms, 147 k-points, 88 bands, k·p interpolation between the k-points): 66 s on 4 vCPUs (Intel Xeon).", "r²SCAN single point with independent-particle optics (8 atoms, 147 k-points, 1 k-point for the optics, 25 empty bands): 21 s on 4 vCPUs (Intel Xeon).", "Together these used 7.9 vCPU-minutes."]}}